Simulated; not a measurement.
{"formula": "Ca3MnNi8", "space_group": "R3m", "property": "magnetocrystalline anisotropy and orbital moments", "method": {"name": "r²SCAN with spin–orbit coupling, in the projected form, by second variation, summed by tetrahedra", "program": "dft", "known_error": "On 20 ferromagnetic metals in our tests, given their measured structures and orders, it had the measured easy direction for 16 and the anisotropy constant within a factor of two for 10, but another order can reverse its sign. r²SCAN has no unique form for spins that can tilt. On 60 random magnets with small cells, in the DFT code but with smearing, older PAW data and coarser k-meshes, the spin–orbit part in its multicollinear form, which we trust less, differed from the projected form's by a median of 21%, and had the other sign for 6. In the projected form, second variation came within 10% of self-consistent runs for 56 of the 58 of those that had both."}, "notes": ["The anisotropy field is 2K/M, the magnetic hardness is √(K/μ₀M²), and the bound on the energy product is for a coercivity as large as that field.", "The anisotropy is for 0 K, and includes the dipolar energy. We haven't tested the orbital moments against measurements.", "An element's sites are numbered as they come in the structure.", "The remaining notes are on the crystal's structure and ground state.", "r²SCAN can give a metal moments that are too large, or that the real one lacks, and can choose the wrong order."], "structure": {"cell": {"a": 4.946, "c": 24.306}, "sites": [["Ca", "3a", 0, 0, 0], ["Ca", "3a", 0, 0, 0.1268], ["Ca", "3a", 0, 0, 0.5054], ["Mn", "3a", 0, 0, 0.6283], ["Ni", "3a", 0, 0, 0.3139], ["Ni", "3a", 0, 0, 0.8145], ["Ni", "9b", 0.1654, 0.8346, 0.9008], ["Ni", "9b", 0.1696, 0.8304, 0.3947]], "relaxed_in": "r²SCAN", "starting_structure": "a calculated one from the Alexandria database"}, "values": {"anisotropy_constant_MJ_per_m3": 0.065, "anisotropy_energy_meV_per_magnetic_atom": 0.035, "easy_axis": "c", "direction_is_clear_of_the_k_point_error": true, "anisotropy_field_T": 0.34, "magnetic_hardness_parameter": 0.59, "bound_on_the_energy_product_kJ_per_m3": 46, "spin_magnetisation_T": 0.48, "orbital_moments_μB": {"spins along c": {"Mn": 0.011, "Ni1": 0.042, "Ni2": 0.018, "Ni3": 0.04, "Ni4": 0.03}, "spins along a": {"Mn": 0.012, "Ni1": 0.041, "Ni2": 0.024, "Ni3": 0.035, "Ni4": 0.031}}}, "ground_state": {"method": "r²SCAN", "program": "dft", "energy_above_hull_meV_per_atom": 37, "magnetic_order": "ferromagnetic"}, "notes_on_the_results": {"notes": ["Spin–orbit coupling is added to the collinear state by second variation. In r²SCAN the spin moments within atomic spheres are Ca1 −0.04, Ca2 −0.04, Mn 4.20, Ni1 0.54, Ni2 0.28, Ni3 0.47, Ni4 0.40 μB. The magnetic atoms are taken to be those of Mn and Ni1.", "The easy axis is c. Spins at right angles to it, along a, cost 0.0350 meV per magnetic atom more, so K = 0.065 MJ/m³, to within about 0.029 from the k-points and how they are summed.", "In meV per magnetic atom, the energy along a less that along c is made of +0.063 from spin–orbit coupling in second variation with smearing, −0.007 from removing the smearing and −0.021 from the dipolar fields between the atoms (without a sample's shape). Half the change in each element's spin–orbit energy is Ca +0.000, Mn −0.010, Ni +0.071. That splits what two elements cause together equally between them, and would add up to the first part if second order were exact.", "Orbital moments are means over a site's atoms, projected on orthogonalised (Löwdin) atomic orbitals, in second variation, and positive where parallel to the atom's spin.", "The dipolar part is summed over the spin density of the run without spin–orbit coupling. It leaves out each atom's field on itself, taking an atom to be all the points that lie nearest to it.", "In its projected form, r²SCAN sees the spin density only along the direction that is being tested, so a tilt of the spins away from that direction has no exchange field.", "The finest k-mesh has 2,048 points. The directions' energies are summed on it by tetrahedra, which have no smearing but converge more slowly with the k-mesh. The density, the spin and orbital moments and the elements' shares have a Gaussian smearing of 0.1 eV. The PAW data and the cutoff, of 528 eV, are the defaults of the DFT code."]}, "run_times": {"this_property": ["r²SCAN single point (12 atoms, 256 k-points, spin-polarised): 60 s on 4 vCPUs (Intel Xeon).", "NumPy and SciPy, dipolar sum over the spin density: 9 s on 4 vCPUs (Intel Xeon).", "r²SCAN single point with force-theorem magnetic anisotropy, continued from the converged state (12 atoms, 256 k-points, 2,048-point k-mesh for the non-self-consistent bands, spin-polarised): 9.7 min on 4 vCPUs (Intel Xeon).", "Together these used 43 vCPU-minutes."]}}